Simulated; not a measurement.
{"formula": "YBi3V4O16", "space_group": "C222", "property": "large polarons", "method": {"name": "r²SCAN, by Fröhlich's model and Feynman's solution of it, from the band masses, the Born charges and the vibrations at Γ", "program": "dft", "known_error": "In our tests on six simple semiconductors and halides, the electrons' coupling lay within 20% of the value that follows from measurements in five (listed by Devreese, arXiv:cond-mat/0004497) and was half of it in CuCl (whose measured phonon we took from memory), and holes, edges of d or f bands and compounds of Pb, Bi or Po weren't tested."}, "notes": ["Spin–orbit coupling is left out. Where an edge is made of the levels of Bi, other than s levels, it can change that carrier's mass severalfold, and the other values change with the mass.", "Masses are in electron masses, at the polar phonons' energy from each band edge, and α is the Fröhlich coupling. The model leaves out short-range forces, which can trap a carrier whatever its α.", "The remaining notes are on the crystal's structure and ground state.", "With spin–orbit coupling a gap in r²SCAN is usually too narrow, so it needn't be nearer the real one than the gap without."], "values": {"electron_frohlich_coupling": 5.97, "electron_polaron_binding_meV": null, "electron_polaron_mass_m_e": null, "hole_frohlich_coupling": 4.15, "hole_polaron_binding_meV": 213, "hole_polaron_mass_m_e": 5.3, "mean_longitudinal_polar_phonon_meV": 49}, "structure": {"cell": {"a": 6.401, "b": 10.256, "c": 10.285}, "sites": [["Y", "2a", 0, 0, 0], ["Bi", "2c", 0.5, 0, 0.5], ["Bi", "4k", 0.25, 0.25, 0.2472], ["V", "2b", 0, 0.5, 0], ["V", "2d", 0, 0, 0.5], ["V", "4k", 0.25, 0.25, 0.7556], ["O", "8l", 0.0811, 0.1574, 0.8463], ["O", "8l", 0.0814, 0.3408, 0.6635], ["O", "8l", 0.17, 0.0911, 0.4093], ["O", "8l", 0.174, 0.4106, 0.0893]], "relaxed_in": "r²SCAN", "starting_structure": "a guess, made by putting other elements into another crystal's structure, and relaxing or resizing it with learned potentials"}, "ground_state": {"method": "r²SCAN", "program": "dft", "energy_above_hull_meV_per_atom": 3, "magnetic_order": "none"}, "notes_on_the_results": {"notes": ["ε∞ is 4.99 and ε₀ is 33.6, and 1/ε∞ − 1/ε₀, as a mean over directions, is 0.172. The longitudinal polar modes that screen most lie between 23 and 115 meV. One mean stands for them only roughly.", "Electrons: the conductivity mass is 2.1, and α uses ⟨√m⟩² = 3.5. Summed over the polar modes, α is 5.97, and with a mean phonon of 48 meV the length √(ħ/2mω) is 4.8 Å. The polaron is bound by 319 meV, and its mass is 37. With the band's anisotropy, the coupling adds to the polaron's mass, to first order, as α = 9.58 would in a round band. By direction and band, the masses run from about 0.65 to 23 or more, so one mass stands for them only roughly. The polaron's binding and mass count as no value, since so strongly coupled a carrier may well trap itself and hop, which a large polaron's model doesn't describe. Another valley, 0.14 eV further from the gap, is left out.", "Holes: the conductivity mass is 1.6, and α uses ⟨√m⟩² = 1.8. Summed over the polar modes, α is 4.15, and with a mean phonon of 48 meV the length √(ħ/2mω) is 6.7 Å. The polaron is bound by 213 meV, and its mass is 5.3. With the band's anisotropy, the coupling adds to the polaron's mass, to first order, as α = 5.11 would in a round band. By direction and band, the masses run from about 0.61 to 3.9 or more, so one mass stands for them only roughly. The band is no ellipsoid, and by a rough estimate its warping could change the polaron's mass by a tenth to a fifth.", "Each band within 0.12 eV of an edge is calculated out to 0.4 Å⁻¹ from it, and interpolated smoothly between the calculated directions. The conductivity mass is from the carriers' mean squared speed in those bands, by Boltzmann's weights. Their kT is set to two fifths of the phonons' energy, so that a parabolic band's current would be carried at that energy.", "For the coupling and the range of masses, a band is taken as a parabola in each direction, which understates α and the polaron's mass where it flattens further out. Where it doesn't reach the phonons' energy, the parabola is fitted where it comes nearest to that, and is rough. In the coupling, a split-off band counts by its Boltzmann factor at 300 K, or is left out if it's over 0.04 eV away and flat in some direction. A polaron's mass is the conductivity mass times the factor that Feynman's whole solution gives for the ellipsoid that best fits its band.", "The remaining notes are on the crystal's structure and ground state.", "Without spin–orbit coupling, a wide gap in r²SCAN of an oxide of Bi is typically within about 10% of the measured edge of absorption."]}, "run_times": {"this_property": ["r²SCAN DFPT Γ-point phonons, permittivity and Born charges with their ground state (24 atoms, 32 k-points, further k-points of its own for the field's response): 92 s on 16 vCPUs (Intel Xeon).", "r²SCAN single point with band energies, 2 runs (24 atoms, 32 k-points): 62 s (bands at 197 k-points) and 1.8 min (bands at 393 k-points) on 16 vCPUs (Intel Xeon).", "r²SCAN single point with band energies, 5 runs (24 atoms, 32 k-points): from 21 s (bands at 1 k-point) to 42 s (bands at 4 k-points) on 4 vCPUs (Intel Xeon), summing to 2.7 min.", "Together these used 80 vCPU-minutes."]}}